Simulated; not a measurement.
{"material": "amorphous SiO₂/largely crystalline HfO₂ with an oxide layer of 75% Ge and 25% Dy", "family": "dipole layers between amorphous silica and largely crystalline hafnia", "design": {"dopant": "Dy", "codopant": "Ge", "share": 75}, "added_cations_1e14_per_cm2": {"Dy": 1.81, "Ge": 5.44}, "method": "Learned potentials made this structure. NEP89 quenched the two films, and PET-MAD relaxed them, and then, with every mass set to 25 u, melted the middle of the stack at 5000 K, held it at 3200 K for 4.5 ps, cooled it to 1400 K in 9 ps and then to 100 K, and relaxed it. r²SCAN in our DFT code at 500 eV (PAW, Γ point, dipole correction) then relaxed it for up to 12 steps, towards 0.12 eV/Å. Atoms tagged 0 stayed where the potentials put them, and those tagged 2 moved as one body. The undoped stacks' and crystalline oxides' values were calculated beforehand in our DFT code, with the same PAW files. A threshold shift is the vacuum step of a blank, which is the same stack with a layer of HfO₂, less this stack's. The learned potential is poor for open 4f shells, so it melted Y in place of Dy, and only the DFT relaxation tells the two apart. There Dy is trivalent, with its 4f electrons held in the core, so their levels are left out of the gap.", "check_against_measurements": "This method missed its check: for six elements, differences between mean shifts were 0.32 V off, where 0.25 was allowed and predicting no change gives 0.44. That supports a large change's direction, and not its size. The other quantities are unchecked. Measured with Dy alone, in other stacks: about −0.25 V from a 1 nm cap, of which an unknown share reached the interface (Van Elshocht et al., Journal of Vacuum Science and Technology B 27, 209, 2009). No measured shift was compared for Ge.", "limits": "There is no silicon channel, gate metal or fixed charge, and the layer was put at the interface by hand. The potentials have no explicit long-range electrostatics. PET-MAD's energies favour large dipoles more than r²SCAN's do, so it probably exaggerates differences between layers. The slab's free faces can set its gap. The melt's height is fixed by an assumed volume for each oxide, which the added thickness mostly repeats.", "note": "This is one small glass. Its step scatters from glass to glass by 0.6 to 1.2 V, depending on the layer, so only the mean of many is a prediction. A state's shares are as our DFT code divides it among the atoms, and another division would give other shares.", "caution": "Some of these results are doubtful; see the notes after them.", "zero_of_the_shifts": "The blank only adds HfO₂ to HfO₂, which should shift nothing, yet its vacuum step lies 0.26 ± 0.05 V from that of the stack with no layer, for an unknown cause. So the zero of these shifts is unsure by about that much, and those from the blank were mostly more negative than the measured ones. This layer's mean shift is negative from the blank and positive from the stack with no layer, so the calculation doesn't show which way it moves a threshold.", "threshold_shift_of_all_cells_V": {"mean": -0.14, "standard_error": 0.072, "cells": 127, "mean_from_the_stack_with_no_layer": 0.128}, "r2SCAN": {"vacuum_step_hafnia_less_silica_eV": -1.533, "slab_gap_eV": 4.16, "highest_filled_state_shares": {"O": 0.95, "Si": 0.01, "Hf": 0.01, "Ge": 0.02, "Dy": 0.01}, "lowest_empty_state_shares": {"O": 0.4, "Si": 0.0, "Hf": 0.59, "Ge": 0.01, "Dy": 0.0}, "threshold_shift_V": -0.051, "largest_force_left_eV_per_angstrom": 0.046, "dopants": {"Dy": {"effective_coordination_number": 4.99, "oxygen_bond_angstrom": 2.205, "share_of_its_oxygens_on_Si": 0.3, "share_of_its_oxygens_on_Hf": 0.5}, "Ge": {"effective_coordination_number": 4.36, "oxygen_bond_angstrom": 1.789, "share_of_its_oxygens_on_Si": 0.32, "share_of_its_oxygens_on_Hf": 0.45}}, "Si_O_Si_bridges": 41, "oxygens_on_one_Si": 14, "O_O_bonds": 0}, "structure_from_the_learned_potentials": {"cell_angstrom": [10.5, 10.5, 29.0], "elements": "O O Si O O O O Si O O O Si O O O Si O Si Si O O O O O O O Si O Si Si O O O Si O O Si O Si O Si O O O O Si O O Si O Si O O O O Si O O Si O O Si Si O O Si Si O Si Si O O O Hf O Hf O Hf Hf Hf Hf Hf O O O O O Hf O O O O O O O Hf O Hf O Hf O Hf O O Hf O Hf O Hf O O O Hf O O O O Hf O O O O O Hf O Hf Hf O O O Hf O Hf O O O O Hf O Hf O O O O O O O Ge Dy O O O Ge O Ge O O Ge Ge O O Dy O O O Ge O", "tags": "01110110011110011111010011011001010100000110011000001100011110110000110111122212122222121112121122212221112212111122212212121121121111112222212111111111111111111111111", "positions_angstrom": [[8.967, 6.445, 8.16], [2.506, 6.475, 15.904], [0.577, 8.516, 18.59], [4.946, 6.935, 9.633], [9.405, 0.626, 8.046], [8.979, 8.207, 12.08], [9.228, 4.923, 10.32], [9.169, 3.607, 6.291], [5.308, 5.463, 5.333], [7.646, 3.139, 11.636], [0.087, 1.653, 16.847], [9.755, 9.085, 10.97], [5.916, 7.95, 12.036], [7.286, 8.563, 7.924], [1.901, 3.538, 7.573], [9.963, 0.143, 16.863], [1.424, 0.994, 10.465], [2.056, 4.372, 8.948], [8.865, 1.075, 9.517], [5.857, 9.504, 10.029], [4.008, 9.13, 7.413], [3.64, 4.741, 9.158], [6.119, 5.39, 7.765], [0.86, 5.498, 8.834], [3.173, 10.329, 12.037], [7.831, 1.078, 13.304], [3.455, 10.267, 8.408], [7.359, 5.66, 12.057], [2.06, 10.097, 10.946], [6.698, 5.622, 6.213], [3.082, 10.198, 5.251], [2.747, 9.464, 9.613], [2.336, 0.606, 7.585], [7.806, 0.634, 14.876], [7.866, 4.524, 5.866], [4.186, 10.071, 15.644], [9.377, 0.523, 6.419], [7.292, 7.122, 5.858], [1.704, 3.716, 5.971], [3.676, 7.601, 5.118], [1.979, 0.696, 5.99], [0.791, 9.188, 11.413], [7.251, 1.26, 9.289], [3.804, 6.419, 7.297], [4.608, 0.813, 8.931], [0.733, 2.369, 10.858], [8.986, 10.49, 10.727], [8.884, 2.026, 5.967], [8.414, 7.812, 8.835], [9.402, 3.874, 7.876], [4.685, 5.792, 8.488], [0.396, 0.261, 5.842], [1.651, 3.54, 10.254], [0.436, 9.386, 17.181], [2.661, 4.949, 5.408], [9.754, 5.168, 8.781], [0.123, 4.007, 5.609], [9.775, 2.298, 10.111], [6.785, 2.065, 12.498], [0.738, 2.599, 12.482], [7.45, 7.421, 10.082], [7.172, 8.71, 6.29], [8.463, 4.54, 11.71], [5.843, 1.238, 11.443], [8.358, 9.813, 5.921], [4.127, 9.036, 5.796], [3.829, 6.07, 5.714], [2.122, 2.226, 5.414], [5.945, 7.953, 10.381], [5.889, 0.618, 9.932], [5.762, 9.239, 5.624], [9.728, 8.488, 9.441], [5.169, 7.776, 14.795], [6.008, 3.526, 15.441], [8.888, 0.07, 18.134], [3.849, 9.42, 22.348], [0.348, 5.539, 23.828], [2.096, 1.584, 23.451], [5.652, 0.01, 19.741], [7.344, 4.176, 22.358], [5.744, 6.156, 19.866], [2.097, 6.836, 23.456], [9.087, 5.586, 21.876], [7.349, 7.984, 23.882], [9.085, 0.335, 21.865], [0.347, 7.982, 23.878], [9.192, 10.462, 15.445], [0.347, 4.173, 22.353], [7.574, 9.824, 20.227], [0.808, 9.482, 19.9], [6.822, 1.711, 19.687], [5.6, 8.306, 22.067], [4.64, 7.645, 17.119], [2.096, 5.585, 21.872], [9.677, 7.771, 18.776], [3.642, 8.284, 18.742], [7.344, 2.731, 23.88], [7.346, 9.422, 22.348], [9.093, 3.06, 22.064], [8.946, 5.058, 19.529], [9.096, 8.306, 22.064], [0.346, 9.421, 22.349], [7.341, 0.289, 23.822], [2.282, 1.936, 18.117], [7.816, 8.457, 18.74], [0.345, 1.556, 20.032], [9.092, 1.585, 23.45], [5.595, 3.059, 22.066], [8.92, 1.274, 19.808], [5.598, 5.588, 21.874], [7.694, 7.324, 14.248], [7.591, 2.007, 15.754], [8.482, 6.566, 15.831], [5.613, 5.012, 18.302], [3.848, 0.286, 23.821], [2.098, 3.056, 22.061], [0.347, 2.729, 23.873], [3.875, 1.004, 17.076], [5.594, 0.336, 21.862], [3.847, 7.98, 23.878], [7.082, 4.335, 20.27], [2.097, 8.306, 22.064], [7.684, 6.735, 19.737], [5.598, 6.835, 23.461], [1.737, 4.368, 17.691], [2.097, 0.673, 19.707], [5.595, 1.582, 23.451], [9.04, 5.439, 17.583], [3.815, 4.086, 20.15], [0.339, 0.288, 23.821], [5.472, 3.183, 19.156], [5.286, 2.583, 17.16], [2.18, 5.236, 19.437], [7.628, 4.715, 15.545], [5.67, 10.159, 17.691], [8.915, 3.092, 18.842], [7.344, 5.539, 23.838], [9.096, 6.836, 23.46], [3.844, 2.728, 23.88], [3.847, 4.172, 22.355], [2.094, 0.333, 21.868], [4.266, 1.451, 19.36], [3.847, 5.538, 23.83], [3.801, 9.631, 20.302], [2.781, 9.997, 18.071], [2.881, 2.162, 15.701], [9.441, 4.533, 13.021], [4.219, 6.598, 15.722], [9.087, 3.392, 16.668], [5.734, 8.216, 19.33], [7.31, 8.06, 16.814], [1.604, 5.314, 13.435], [1.629, 2.868, 16.698], [2.221, 8.049, 13.749], [0.509, 3.969, 13.557], [3.723, 6.613, 19.846], [4.794, 5.036, 15.385], [5.706, 9.042, 16.158], [7.533, 7.32, 12.56], [6.635, 10.035, 14.978], [10.328, 6.765, 15.198], [3.943, 9.229, 13.599], [1.739, 7.354, 18.585], [0.368, 4.745, 20.177], [0.423, 3.598, 15.307], [1.437, 6.733, 14.515], [5.867, 2.769, 13.632]]}, "structure_after_r2SCAN": {"cell_angstrom": [10.5, 10.5, 29.0], "elements": "O O Si O O O O Si O O O Si O O O Si O Si Si O O O O O O O Si O Si Si O O O Si O O Si O Si O Si O O O O Si O O Si O Si O O O O Si O O Si O O Si Si O O Si Si O Si Si O O O Hf O Hf O Hf Hf Hf Hf Hf O O O O O Hf O O O O O O O Hf O Hf O Hf O Hf O O Hf O Hf O Hf O O O Hf O O O O Hf O O O O O Hf O Hf Hf O O O Hf O Hf O O O O Hf O Hf O O O O O O O Ge Dy O O O Ge O Ge O O Ge Ge O O Dy O O O Ge O", "tags": "01110110011110011111010011011001010100000110011000001100011110110000110111122212122222121112121122212221112212111122212212121121121111112222212111111111111111111111111", "positions_angstrom": [[8.967, 6.445, 8.16], [2.505, 6.254, 15.845], [0.575, 8.193, 18.47], [4.937, 6.914, 9.646], [9.405, 0.626, 8.046], [8.963, 8.18, 12.088], [9.234, 4.865, 10.31], [9.169, 3.607, 6.291], [5.308, 5.463, 5.333], [7.655, 3.032, 11.656], [0.1, 1.348, 16.759], [9.745, 9.065, 10.983], [5.933, 7.896, 12.035], [7.286, 8.563, 7.924], [1.901, 3.538, 7.573], [9.971, -0.161, 16.764], [1.471, 0.954, 10.422], [2.05, 4.366, 8.951], [8.857, 1.046, 9.513], [5.836, 9.464, 10.011], [4.008, 9.13, 7.413], [3.635, 4.737, 9.149], [6.119, 5.39, 7.765], [0.86, 5.498, 8.834], [3.164, 10.239, 12.062], [7.825, 0.891, 13.258], [3.455, 10.267, 8.408], [7.35, 5.576, 11.97], [2.071, 10.055, 10.944], [6.698, 5.622, 6.213], [3.082, 10.198, 5.251], [2.769, 9.435, 9.61], [2.336, 0.606, 7.585], [7.804, 0.376, 14.808], [7.866, 4.524, 5.866], [4.207, 9.759, 15.568], [9.377, 0.523, 6.419], [7.292, 7.122, 5.858], [1.704, 3.716, 5.971], [3.676, 7.601, 5.118], [1.979, 0.696, 5.99], [0.781, 9.176, 11.416], [7.245, 1.218, 9.279], [3.804, 6.419, 7.297], [4.608, 0.813, 8.931], [0.75, 2.309, 10.816], [8.967, 10.462, 10.724], [8.884, 2.026, 5.967], [8.414, 7.812, 8.835], [9.402, 3.874, 7.876], [4.685, 5.792, 8.488], [0.396, 0.261, 5.842], [1.643, 3.516, 10.245], [0.463, 9.092, 17.074], [2.661, 4.949, 5.408], [9.754, 5.168, 8.781], [0.123, 4.007, 5.609], [9.786, 2.256, 10.088], [6.801, 1.931, 12.493], [0.719, 2.466, 12.44], [7.45, 7.405, 10.077], [7.172, 8.71, 6.29], [8.461, 4.443, 11.687], [5.837, 1.156, 11.433], [8.358, 9.813, 5.921], [4.127, 9.036, 5.796], [3.829, 6.07, 5.714], [2.122, 2.226, 5.414], [5.946, 7.924, 10.379], [5.885, 0.578, 9.918], [5.762, 9.239, 5.624], [9.727, 8.472, 9.453], [5.189, 7.474, 14.703], [5.998, 3.271, 15.456], [8.901, -0.245, 18.035], [3.854, 9.07, 22.264], [0.353, 5.188, 23.744], [2.101, 1.233, 23.367], [5.65, -0.335, 19.661], [7.35, 3.826, 22.274], [5.762, 5.808, 19.78], [2.102, 6.485, 23.372], [9.092, 5.236, 21.792], [7.354, 7.633, 23.798], [9.09, -0.015, 21.781], [0.352, 7.631, 23.794], [9.195, 10.184, 15.346], [0.352, 3.822, 22.269], [7.581, 9.484, 20.14], [0.803, 9.129, 19.802], [6.824, 1.369, 19.631], [5.605, 7.955, 21.983], [4.666, 7.346, 17.034], [2.101, 5.235, 21.788], [9.661, 7.465, 18.599], [3.64, 7.933, 18.655], [7.35, 2.38, 23.796], [7.352, 9.072, 22.264], [9.098, 2.709, 21.98], [8.955, 4.706, 19.448], [9.101, 7.955, 21.98], [0.351, 9.07, 22.265], [7.346, -0.062, 23.738], [2.277, 1.599, 18.046], [7.798, 8.127, 18.654], [0.343, 1.201, 19.96], [9.098, 1.235, 23.366], [5.6, 2.709, 21.982], [8.921, 0.93, 19.721], [5.603, 5.237, 21.79], [7.741, 7.068, 14.2], [7.584, 1.72, 15.726], [8.503, 6.279, 15.776], [5.646, 4.66, 18.212], [3.853, -0.064, 23.737], [2.104, 2.706, 21.977], [0.352, 2.379, 23.789], [3.875, 0.676, 17.004], [5.599, -0.014, 21.778], [3.852, 7.63, 23.794], [7.079, 3.997, 20.192], [2.102, 7.956, 21.98], [7.7, 6.393, 19.64], [5.604, 6.484, 23.377], [1.751, 4.035, 17.616], [2.096, 0.325, 19.624], [5.6, 1.231, 23.367], [9.071, 5.114, 17.521], [3.823, 3.742, 20.074], [0.344, -0.062, 23.737], [5.476, 2.832, 19.099], [5.28, 2.241, 17.121], [2.186, 4.902, 19.36], [7.628, 4.436, 15.514], [5.706, 9.838, 17.613], [8.921, 2.753, 18.764], [7.349, 5.189, 23.754], [9.101, 6.486, 23.376], [3.849, 2.378, 23.796], [3.852, 3.822, 22.271], [2.099, -0.017, 21.784], [4.263, 1.1, 19.292], [3.852, 5.188, 23.746], [3.802, 9.273, 20.221], [2.795, 9.655, 17.993], [2.894, 1.843, 15.634], [9.439, 4.438, 12.998], [4.216, 6.328, 15.632], [9.111, 3.093, 16.587], [5.737, 7.874, 19.255], [7.307, 7.754, 16.727], [1.608, 5.135, 13.393], [1.634, 2.54, 16.622], [2.247, 7.85, 13.676], [0.497, 3.813, 13.524], [3.735, 6.258, 19.746], [4.748, 4.744, 15.347], [5.732, 8.739, 16.065], [7.554, 7.218, 12.522], [6.651, 9.752, 14.885], [10.349, 6.541, 15.172], [4.004, 8.994, 13.494], [1.732, 7.024, 18.505], [0.377, 4.4, 20.099], [0.43, 3.33, 15.242], [1.446, 6.555, 14.461], [5.869, 2.578, 13.641]]}, "notes_on_the_results": {"known_limit": "Where our DFT code holds a lanthanide's 4f shell in the core, it uses pslibrary's PAW files with an added f projector. That projector was set by agreement with VASP, so a repeat in VASP isn't wholly independent. "}, "run_times": ["melt and quench of 2 cells with the learned potential PET-MAD, 64 runs (167 atoms): 2,056 to 4,812 s each on 4 vCPUs (AMD EPYC, Intel Xeon).", "r²SCAN relaxation in our DFT code, 127 runs (167 atoms): 103 to 2,742 s each on 16 vCPUs (AMD EPYC, Intel Xeon).", "HSE06 single point in our DFT code, 4 runs (167 atoms): 572 to 2,752 s each on 16 vCPUs (AMD EPYC, Intel Xeon)."]}